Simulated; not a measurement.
{"material": "amorphous Si₉₃La₇ oxynitride with 63% N", "nominal_atomic_percent": {"La": 2.81, "N": 37.74, "O": 22.17, "Si": 37.29}, "how_its_cells_were_made": "The learned potential PET-MAD-S 1.6 cooled 6 melts of about 100 atoms (starting temperature 3500 to 4200 K) at 76 to 91 K/ps, with its pressure corrected to DFT's, to 45% of their starting temperature, and then to 300 K in a few ps. VASP, in r²SCAN+rVV10 without spin, then relaxed each glass's atoms and volume at 0 K. Springs kept the hot anions from pairing. So fast a quench leaves more disorder than a real glass has, and the composition may really crystallise or unmix.", "cells": 6, "density": {"method": "The volume that VASP's r²SCAN+rVV10 gave after the learned potential's quench.", "known_error": "It was 4% from the measured density (root mean square) in 45 oxide glasses and dense films.", "g_per_cm3": 3.2}, "thermal_conductivity": {"method": "Calculated by the harmonic theory of Allen and Feldman, in r²SCAN+rVV10 without spin, by our plane-wave PAW DFT code. That relaxed each cell's atoms again at its volume, to 0.003 eV/Å, and found its force constants by perturbation theory, at 500 eV and Γ. They were interpolated to 4×4×4 wavevectors, with the long-ranged forces of the Born charges. A mode's diffusivity sums its couplings to the others by the heat flux, and we gave that sum's delta function a Gaussian's standard deviation of 1.7 meV, which is four spacings of the lower half of the modes. The modes have Bose–Einstein statistics, and the structure is frozen at every temperature. Anharmonicity, the long free paths of sound waves, any electrons' heat and a film's interfaces are left out.", "known_error": "It usually reads low, and it failed its check on films. For about 55 bulk oxide glasses at room temperature, it gave a median 0.8 of the measured value, and 0.65 to 1.1 for eight in ten. About a quarter of those were measured as diffusivities, which we multiplied by our own heat capacities. For 19 oxide and nitride films the median was 0.8 too, but that range was 0.5 to 1.6, and it predicted the changes between one laboratory's films no better than assuming none. In–Zn and In–Ga–Zn oxides read 0.45 to 0.75, and no oxide of Hf or Zr could be checked. Other temperatures are nearly unchecked, and the cold values can be much lower still, as Si₃N₄'s was at 100 K.", "numerical_tests": "In tests on three to fourteen oxide cells each, other k-points, a higher cutoff or HSE06 moved the value at 300 K by under 2%. Twice the atoms moved Al₂O₃'s by 2%, and SiO₂'s by −1 ± 8%. VASP's force constants, with our own sum, agreed within 3% in two cells.", "at_300_k_w_per_m_k": 1.09, "its_standard_error_over_the_cells": 0.02, "by_cell_at_300_k_w_per_m_k": {"1": 1.09, "2": 1.18, "3": 1.07, "4": 1.08, "5": 1.07, "6": 1.04}, "thermal_diffusivity_at_300_k_mm2_per_s": 0.55, "by_temperature_w_per_m_k": {"100 K": 0.41, "150 K": 0.653, "200 K": 0.841, "250 K": 0.982, "300 K": 1.09, "400 K": 1.24, "500 K": 1.33, "600 K": 1.38}}, "minimum_thermal_conductivity": {"method": "Cahill and Pohl's formula, for comparison, with the speeds of sound from Voigt's averages of VASP's r²SCAN+rVV10 elastic constants. For those a learned potential proposed how the ions follow a strain.", "known_error": "For about 75 oxides and nitrides, the value at 300 K was a median 1.0 times the measured one, and 0.7 to 1.6 for eight in ten. Such cells' Young's moduli average about a fifth under the measured ones, so the speeds are probably a tenth low.", "longitudinal_and_transverse_speeds_km_per_s": [8.06, 4.61], "at_300_k_w_per_m_k": 1.4, "at_high_temperature_w_per_m_k": 1.8}, "thermodynamics": {"method": "Our harmonic sums over the same r²SCAN+rVV10 modes of our DFT code, at constant volume.", "known_error": "They weren't checked against measurements. They leave out anharmonicity, expansion, the glass transition and the configurational entropy.", "heat_capacity_j_per_g_k": {"100 K": 0.178, "150 K": 0.31, "200 K": 0.429, "250 K": 0.533, "300 K": 0.62, "400 K": 0.752, "500 K": 0.839, "600 K": 0.897}, "vibrational_entropy_at_300_k_j_per_k_and_mole_of_atoms": 11.9, "zero_point_energy_mev_per_atom": 106.0}, "vibrations": {"method": "Our sums over the same harmonic r²SCAN+rVV10 modes and Allen–Feldman diffusivities of our DFT code, with the cells pooled. A participation ratio is 1 where all atoms share a mode's energy equally.", "known_error": "They weren't checked against measurements. In four cells of various glasses, VASP's wavenumbers agreed within about 5 cm⁻¹ (root mean square). So small a cell describes the lowest band poorly, and overstates a localised mode's participation ratio.", "columns": ["per cent of the modes", "their mean diffusivity in mm²/s", "per cent of the conductivity at 300 K", "their mean participation ratio at Γ", "per cent of the infrared intensity at Γ, by the Born charges of every cell"], "by_wavenumber_per_cm": {"0 to 100": [3.0, 0.886, 8.2, 0.07, 0.3], "100 to 200": [9.0, 0.748, 20.3, 0.36, 0.9], "200 to 300": [11.8, 0.686, 22.6, 0.48, 1.4], "300 to 400": [13.2, 0.601, 19.8, 0.47, 3.8], "400 to 500": [12.0, 0.499, 13.0, 0.45, 7.2], "500 to 600": [7.7, 0.406, 5.8, 0.42, 4.8], "600 to 700": [8.1, 0.343, 4.1, 0.35, 6.6], "700 to 800": [8.0, 0.233, 2.2, 0.31, 11.9], "800 to 900": [7.9, 0.202, 1.5, 0.23, 23.1], "900 to 1000": [7.6, 0.232, 1.2, 0.2, 19.7], "1000 to 1100": [6.5, 0.257, 0.9, 0.18, 12.2], "1100 to 1200": [3.8, 0.205, 0.3, 0.11, 4.9], "1200 to 1300": [1.2, 0.092, 0.0, 0.05, 2.3], "1300 to 1400": [0.3, 0.045, 0.0, 0.02, 0.8]}}, "dielectric_response": {"method": "Perturbation theory in r²SCAN+rVV10 by our DFT code, on a shifted 2×2×2 mesh, with the ions' part from the harmonic modes at Γ. One soft mode can dominate that part in a cell, so these are medians over every cell.", "known_error": "These weren't themselves checked against measurements. In 356 oxide cells both constants were a median 2% above those of a method in VASP, whose static constant erred by about 25% against measured oxides. That one was 1.6 to 1.8 times too high for five of nine films with much La or Zr, and only 0.4 to 0.6 of the four highest measured constants, those of Nb₂O₅, SrTa₂O₆, LaLuO₃ and a bismuth borate.", "electronic_dielectric_constant": 3.57, "static_dielectric_constant": 8.24, "mean_born_charges_e": {"La": 3.96, "N": -2.34, "O": -1.97, "Si": 3.24}}, "run_times": ["r²SCAN+rVV10 relaxation, perturbation theory with a field and Allen–Feldman sums in our DFT code, 6 runs (97 to 102 atoms): 282 to 471 s each on 16 vCPUs (AMD EPYC)."]}